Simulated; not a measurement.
{"subject": "A step of wet etching: the Ge–Ge bond of GeH₂(OH)–GeH₃, attacked in water by H₂O₂ with NH₃, as an oxidant, with 3 further water molecules", "context": "The cluster is a free molecule that stands for one site of germanium, with no lattice to hold it. The etchant is met in the SC-1 clean. Clusters and etchants are crossed systematically, so this needn't be a workable etch, and one step's rate isn't a film's etch rate.", "cluster_smiles": "[OH][GeH2:1][GeH3:2]", "etchant_smiles": "[OH:3][OH:4].N", "numbered_atoms": "1 is the centre, 2 leaves it, and 3 or an atom like it attacks, and parts from 4. Protons on N, O, S and halogens are free to move, so the names are of the starting forms.", "total_charge": 0, "method": {"search": "A learned potential (OrbMol-v2), with a correction for the solvent that we fitted to DFT, searched at random for the complexes, intermediates and saddles, with protons passing directly or by way of the other molecules. It kept only paths on which the named etchant breaks the named bond, though a water may bind the centre too, and which leave the cluster's other bonds whole. So an attack by another of the molecules, on another bond or on a capping group may be faster. Most of that search ran on a quicker network that we taught to copy the potential, which then refined the lowest. All structures are closed shells, so no path by way of radicals, or of the solid's own electrons and holes, was searched.", "structures_and_vibrations": "B3LYP-D4 in PySCF, in a C-PCM continuum of water with SMD's radii (but at least 2 Å for metals), then converged the lowest candidates, followed each saddle downhill to both its ends by relaxations in short steps, and gave the vibrations, by differences of its forces. Its basis is def2-SVP on H to F, and def2-TZVP on heavier atoms without the main groups' f functions, with diffuse functions on N, chalcogens and halogens. Every structure, vibration and energy here is from DFT or beyond. ", "energies": "Final energies are single points by PySCF, in the def2-TZVPD basis with density fitting, in SMD's continuum of water at 25 °C, with SMD18's radii for Br and I and at least 2 Å for each metal. Elements past Kr have def2's scalar-relativistic core potentials, and there is no other relativity, no spin–orbit coupling and no counterpoise correction. The second continuum is C-PCM, with 1.2 times the van der Waals radii (1.32 Å for H, and at least 2.4 Å for metals) and no surface tensions. The values in a vacuum are on the same structures. There most ions with two or more negative charges don't bind their last electrons, which only the basis holds in. CCSD(T) is a composite estimate of its basis limit in a vacuum, with ωB97M-V's solvation energy added: Hartree–Fock in quadruple zeta, MP2's correlation extrapolated from triple and quadruple zeta (both by PySCF), and Psi4's DLPNO-CCSD(T) less its local MP2 in triple zeta, with its normal cut-offs, but for a tight one on pairs and looser ones on triples. The bases are jun-cc-pV(n+d)Z for H, B to F and Al to Cl, cc-pwCVnZ for the d block, and aug-cc-pwCVnZ less its highest diffuse shell for the heavier p block, with core potentials from Cu on. The d block's outer cores and the heavier p block's d shells are correlated, and other cores are frozen. On 14 small reactions of ours, the local approximation was 0.014 eV (0.6% of their mean size) from canonical CCSD(T) on average, and at most 0.04 eV (3%), and bound every complex a little too weakly.", "charges_and_bond_orders": "Charges, Wiberg's bond orders (both in intrinsic atomic orbitals) and frontier levels are ωB97M-V's in SMD. Atoms are numbered by their lines in that point's own structure, and angles are in degrees.", "free_energies": "A free energy adds to each method's energy the zero-point and thermal terms of a rigid rotor and harmonic oscillator, with Grimme's free-rotor entropy for soft modes, at 1 mol/L. Each state is the lowest arrangement that was found for it, with no symmetry number or entropy of conformers, so values are for one bond. Changes of conformer and of hydrogen bonds, the moves of protons away from an intermediate's centre or within the reactants' and products' complexes, and a metal's uptake of water are all taken to be fast.", "barriers_and_rates": "The barrier is the largest rise in free energy along the path, from the separate reactants, their complex, or any intermediate that is reached before that rise's top. B3LYP-D4, with estimated thermal terms, judges which minima off the path are so reached. But where such a minimum seemed deep enough to raise the barrier, and its way in lay within about 30 kJ/mol of that top, ωB97M-V at 25 °C settles it for all methods. Every method's barrier is along the path that is lowest by ωB97M-V, which needn't be its own lowest. Rates are Eyring's, with no tunnelling or recrossing. The continuum is that of pure water at 25 °C at every temperature, which is a rough stand-in for a hot or concentrated bath, and its own entropy is counted in the energy. Bringing molecules together costs a gas's entropy here, so a barrier from the separate reactants probably grows too fast with temperature, by roughly 15 kJ/mol in 100 K, and these rates give no reliable activation energy."}, "known_errors": "These calculations missed their check against measurements, in every method. On 31 measured rates of molecules in water, ωB97M-V's barriers are 13 kJ/mol (17%) off on average, which is over a hundredfold in rate. It orders 49 of 53 clearly different pairs of molecules' rates rightly, but its differences are about as far off as the measured ones are large. Against 19 etch rates of Si, Ge and their compounds, each taken as one site's barrier, it's 27 kJ/mol (30%) off, and orders only 16 of 21 clear pairs rightly, so it doesn't predict selectivities. Its 22 activation energies are 30 kJ/mol (51%) too low on average. No molecule tested an oxidation, fluoride's attack on Si, or any bond of Si or Ge but Si–O, and nothing tested HfO₂, ZrO₂, a low-k film or any III–V compound but AlN. For bonds of Ge, ωB97M-V rightly makes SiGe slower than Si in TMAH, but with a barrier 40 kJ/mol (46%) too high. That of Ge in H₂O₂ is 57 (83%) too high, which wrongly makes it slower than Si there, though it really etches far faster. In our oxidations by peroxides, ωB97M-V is on average 14 kJ/mol (about 12% of the barrier) above CCSD(T) at 100 highest saddles whose O–O is over 1.7 Å, by up to 49, but on average level with it at 292 shorter ones. So a barrier with a long O–O is probably too high, and its choice between two mechanisms with unlike O–O lengths is unreliable. The products' complex is the lowest oxidised form that was found, which may lie further steps beyond the last saddle. In our own tests, three new searches in place of the one, with an earlier and less thorough way of following them up, moved 102 barriers by 4 kJ/mol (6%) on average, 13 of them by over 10, and by at most 26. Converging and vibrating the structures again in a triple-zeta basis on every atom moved 21 smaller cases' barriers by 1.2 kJ/mol (1.4%) on average, and by at most 4. The forces leave out the grid's response. Adding it, on a finer grid, moved 34 structures' free energies by 0.3 kJ/mol on average (0.4% of a typical barrier), and by at most 3.", "separate_reactants": {"about": "The zero of every level is the cluster alone at 1 mol/L, and the etchant together with its waters at 1 mol/L, each in the continuum. That leaves out the coming together of NH₃ and H₂O₂ from a dilute bath, whose free energy is +3 kJ/mol by ωB97M-V at 1 mol/L, from three waters round each.", "cluster": {"centre": "Ge2", "centre's_charge": 0.71, "centre's_neighbours": [{"atoms": "Ge2–Ge3", "group": "GeH₃, which leaves", "length_ang": 2.438, "bond_order": 0.96, "charge": 0.25}, {"atoms": "Ge2–O1", "group": "OH", "length_ang": 1.837, "bond_order": 0.73, "charge": -0.9, "hydrogen_bonds_accepted": 0, "angle_from_the_leaving_atom": 110}, {"atoms": "Ge2–H5", "group": "H", "length_ang": 1.545, "bond_order": 0.93, "charge": -0.11, "angle_from_the_leaving_atom": 113}, {"atoms": "Ge2–H6", "group": "H", "length_ang": 1.539, "bond_order": 0.95, "charge": -0.1, "angle_from_the_leaving_atom": 114}], "highest_filled_eV": -9.608, "lowest_empty_eV": 1.107}, "etchant_with_its_waters": {"molecules": "H₂O₂ + NH₃ + 3 H₂O", "highest_filled_eV": -10.094}}, "mechanism": "oxidation in one step", "lowest_path_found": [{"point": "the reactants' complex", "molecules": "Ge₂H₆O + H₂O₂ + NH₃ + 3 H₂O", "free_energy_at_25_C_kJ_per_mol": {"ωB97M-V": 19.7, "PBE0-D3(BJ)": 16.5, "r²SCAN-D4": 18.1, "LC-ωPBE-D3(BJ)": 17.9, "ωB97M-V in C-PCM": 29.8}, "energy_without_thermal_terms_by_ωB97M-V_kJ_per_mol": -36.0, "centre": "Ge2", "centre's_charge": 0.68, "centre's_neighbours": [{"atoms": "Ge2–Ge3", "group": "GeH₃, which leaves", "length_ang": 2.437, "bond_order": 0.97, "charge": 0.26}, {"atoms": "Ge2–O1", "group": "OH", "length_ang": 1.842, "bond_order": 0.71, "charge": -0.81, "hydrogen_bonds_accepted": 2, "angle_from_the_leaving_atom": 109}, {"atoms": "Ge2–H11", "group": "H", "length_ang": 1.538, "bond_order": 0.95, "charge": -0.09, "angle_from_the_leaving_atom": 115}, {"atoms": "Ge2–H12", "group": "H", "length_ang": 1.544, "bond_order": 0.94, "charge": -0.1, "angle_from_the_leaving_atom": 113}]}, {"point": "saddle 1", "what": "Between the two ends of its descents, Ge2–O5 forms, Ge3–O5 forms, Ge2–Ge3 breaks, O4–O5 breaks and H10 moves from O1 to O4.", "unstable_mode_per_cm": "480i", "that_mode_mostly_changes": ["O4–O5", "Ge3–O5"], "free_energy_at_25_C_kJ_per_mol": {"ωB97M-V": 114.0, "PBE0-D3(BJ)": 99.5, "r²SCAN-D4": 66.1, "LC-ωPBE-D3(BJ)": 139.2, "ωB97M-V in C-PCM": 109.0}, "energy_without_thermal_terms_by_ωB97M-V_kJ_per_mol": 50.3, "centre": "Ge2", "centre's_charge": 0.87, "centre's_neighbours": [{"atoms": "Ge2–Ge3", "group": "GeH₃, which leaves", "length_ang": 2.623, "bond_order": 0.64, "charge": 0.14}, {"atoms": "Ge2–O1", "group": "OH", "length_ang": 1.9, "bond_order": 0.59, "charge": -0.89, "hydrogen_bonds_accepted": 1, "angle_from_the_leaving_atom": 156}, {"atoms": "Ge2–O5", "group": "O(O)", "length_ang": 1.91, "bond_order": 0.56, "charge": -0.53, "hydrogen_bonds_accepted": 1, "angle_from_the_leaving_atom": 68}, {"atoms": "Ge2–H11", "group": "H", "length_ang": 1.555, "bond_order": 0.87, "charge": -0.15, "angle_from_the_leaving_atom": 95}, {"atoms": "Ge2–H12", "group": "H", "length_ang": 1.547, "bond_order": 0.9, "charge": -0.13, "angle_from_the_leaving_atom": 97}], "other_changing_bonds": [{"atoms": "Ge3–O5", "length_ang": 2.589, "bond_order": 0.19}, {"atoms": "O4–O5", "length_ang": 1.655, "bond_order": 0.78}]}, {"point": "the products' complex", "molecules": "Ge₂H₆O₂ + NH₃ + 4 H₂O", "free_energy_at_25_C_kJ_per_mol": {"ωB97M-V": -351.0, "PBE0-D3(BJ)": -337.8, "r²SCAN-D4": -346.6, "LC-ωPBE-D3(BJ)": -348.8, "ωB97M-V in C-PCM": -345.8}, "energy_without_thermal_terms_by_ωB97M-V_kJ_per_mol": -412.9, "centre": "Ge2", "centre's_charge": 1.15, "centre's_neighbours": [{"atoms": "Ge2–Ge3", "group": "GeH₃(O), which leaves", "length_ang": 3.238, "bond_order": 0, "charge": 0.81}, {"atoms": "Ge2–O1", "group": "OH", "length_ang": 1.799, "bond_order": 0.77, "charge": -0.88, "hydrogen_bonds_accepted": 1}, {"atoms": "Ge2–O5", "group": "O(Ge)", "length_ang": 1.807, "bond_order": 0.73, "charge": -0.92, "hydrogen_bonds_accepted": 1}, {"atoms": "Ge2–H11", "group": "H", "length_ang": 1.535, "bond_order": 0.9, "charge": -0.11}, {"atoms": "Ge2–H12", "group": "H", "length_ang": 1.527, "bond_order": 0.93, "charge": -0.09}]}], "barrier": {"at_25_C_kJ_per_mol": {"ωB97M-V": 114.0, "PBE0-D3(BJ)": 99.5, "r²SCAN-D4": 66.1, "LC-ωPBE-D3(BJ)": 139.2, "ωB97M-V in C-PCM": 109.0}, "range_over_the_methods_kJ_per_mol": 73.1, "that_range_as_percent_of_ωB97M-V's_barrier": 64, "by_ωB97M-V_it_runs": "from the separate reactants to saddle 1", "its_parts_by_ωB97M-V_kJ_per_mol": {"energy_in_a_vacuum": 42.9, "the_continuum": 7.4, "zero_point_energy": 7.0, "thermal_enthalpy": -1.3, "minus_T_times_entropy": 57.9}, "the_same_rise_by_the_structures'_B3LYP-D4_kJ_per_mol": 99.9}, "rates": [{"celsius": 25, "barrier_by_ωB97M-V_kJ_per_mol": 114.0, "log10_of_the_rate_per_second_with_1_mol_per_L_of_etchant_with_its_parts_together": {"ωB97M-V": -7.2, "PBE0-D3(BJ)": -4.6, "r²SCAN-D4": 1.2, "LC-ωPBE-D3(BJ)": -11.6, "ωB97M-V in C-PCM": -6.3}}, {"celsius": 80, "barrier_by_ωB97M-V_kJ_per_mol": 124.6, "log10_of_the_rate_per_second_with_1_mol_per_L_of_etchant_with_its_parts_together": {"ωB97M-V": -5.6, "PBE0-D3(BJ)": -3.4, "r²SCAN-D4": 1.5, "LC-ωPBE-D3(BJ)": -9.3, "ωB97M-V in C-PCM": -4.8}}], "another_path": {"mechanism": "oxidation in several steps", "points": ["the reactants' complex", {"point": "saddle 2", "what": "Between the two ends of its descents, Ge2–O5 forms and H17 moves from O5 to N6.", "unstable_mode_per_cm": "771i", "that_mode_mostly_changes": ["O5–H17", "N6–H17"], "free_energy_at_25_C_kJ_per_mol": {"ωB97M-V": 32.7, "PBE0-D3(BJ)": 31.8, "r²SCAN-D4": 23.3, "LC-ωPBE-D3(BJ)": 32.0, "ωB97M-V in C-PCM": 37.3}, "energy_without_thermal_terms_by_ωB97M-V_kJ_per_mol": -5.8, "note": "By ωB97M-V, with the thermal terms, it lies under a neighbouring minimum, and so is no barrier from that side.", "centre": "Ge2", "centre's_charge": 0.68, "centre's_neighbours": [{"atoms": "Ge2–Ge3", "group": "GeH₃, which leaves", "length_ang": 2.436, "bond_order": 0.96, "charge": 0.25}, {"atoms": "Ge2–O1", "group": "OH", "length_ang": 1.904, "bond_order": 0.6, "charge": -0.88, "hydrogen_bonds_accepted": 1, "angle_from_the_leaving_atom": 101}, {"atoms": "Ge2–O5", "group": "O(O)", "length_ang": 2.449, "bond_order": 0.18, "charge": -0.46, "hydrogen_bonds_accepted": 2, "angle_from_the_leaving_atom": 82}, {"atoms": "Ge2–H11", "group": "H", "length_ang": 1.533, "bond_order": 0.94, "charge": -0.1, "angle_from_the_leaving_atom": 119}, {"atoms": "Ge2–H12", "group": "H", "length_ang": 1.54, "bond_order": 0.93, "charge": -0.11, "angle_from_the_leaving_atom": 118}], "other_changing_bonds": [{"atoms": "O5–H17", "length_ang": 1.235, "bond_order": 0.4}, {"atoms": "N6–H17", "length_ang": 1.265, "bond_order": 0.46}]}, {"point": "intermediate 1", "what": "an adduct", "molecules": "Ge₂H₇O₃⁻ + NH₄⁺ + 3 H₂O", "free_energy_at_25_C_kJ_per_mol": {"ωB97M-V": 38.6, "PBE0-D3(BJ)": 40.0, "r²SCAN-D4": 31.4, "LC-ωPBE-D3(BJ)": 39.5, "ωB97M-V in C-PCM": 42.9}, "energy_without_thermal_terms_by_ωB97M-V_kJ_per_mol": -19.4, "centre": "Ge2", "centre's_charge": 0.67, "centre's_neighbours": [{"atoms": "Ge2–Ge3", "group": "GeH₃, which leaves", "length_ang": 2.447, "bond_order": 0.94, "charge": 0.21}, {"atoms": "Ge2–O1", "group": "OH", "length_ang": 1.981, "bond_order": 0.5, "charge": -0.91, "hydrogen_bonds_accepted": 1, "angle_from_the_leaving_atom": 96}, {"atoms": "Ge2–O5", "group": "O(O)", "length_ang": 2.158, "bond_order": 0.33, "charge": -0.51, "hydrogen_bonds_accepted": 2, "angle_from_the_leaving_atom": 85}, {"atoms": "Ge2–H11", "group": "H", "length_ang": 1.538, "bond_order": 0.93, "charge": -0.12, "angle_from_the_leaving_atom": 123}, {"atoms": "Ge2–H12", "group": "H", "length_ang": 1.542, "bond_order": 0.93, "charge": -0.11, "angle_from_the_leaving_atom": 119}]}, {"point": "saddle 3", "what": "Between the two ends of its descents, Ge3–O5 forms, Ge2–Ge3 breaks, O4–O5 breaks and H21 moves from O7 to O4.", "unstable_mode_per_cm": "508i", "that_mode_mostly_changes": ["O4–O5", "Ge3–O5"], "free_energy_at_25_C_kJ_per_mol": {"ωB97M-V": 118.3, "PBE0-D3(BJ)": 99.7, "r²SCAN-D4": 63.2, "LC-ωPBE-D3(BJ)": 144.4, "ωB97M-V in C-PCM": 114.2}, "energy_without_thermal_terms_by_ωB97M-V_kJ_per_mol": 52.6, "centre": "Ge2", "centre's_charge": 0.87, "centre's_neighbours": [{"atoms": "Ge2–Ge3", "group": "GeH₃, which leaves", "length_ang": 2.63, "bond_order": 0.62, "charge": 0.16}, {"atoms": "Ge2–O1", "group": "OH", "length_ang": 1.926, "bond_order": 0.54, "charge": -0.86, "hydrogen_bonds_accepted": 2, "angle_from_the_leaving_atom": 154}, {"atoms": "Ge2–O5", "group": "O(O)", "length_ang": 1.884, "bond_order": 0.6, "charge": -0.55, "hydrogen_bonds_accepted": 1, "angle_from_the_leaving_atom": 67}, {"atoms": "Ge2–H11", "group": "H", "length_ang": 1.548, "bond_order": 0.88, "charge": -0.14, "angle_from_the_leaving_atom": 96}, {"atoms": "Ge2–H12", "group": "H", "length_ang": 1.545, "bond_order": 0.9, "charge": -0.12, "angle_from_the_leaving_atom": 97}], "other_changing_bonds": [{"atoms": "Ge3–O5", "length_ang": 2.559, "bond_order": 0.21}, {"atoms": "O4–O5", "length_ang": 1.693, "bond_order": 0.75}]}, "the products' complex"], "barrier_at_25_C_kJ_per_mol": {"ωB97M-V": 118.3, "PBE0-D3(BJ)": 99.7, "r²SCAN-D4": 63.2, "LC-ωPBE-D3(BJ)": 144.4, "ωB97M-V in C-PCM": 114.2}}, "net_reaction": {"about": "That bond's reaction with the neutral reagent, between separate molecules in the continuum with no explicit water, each at 1 mol/L but for water, which is pure. The path's own products may differ from these, as by taking up water. Against eight measured equilibria, ωB97M-V's net reactions are 28 kJ/mol (109%) too favourable for the four in which HF replaces a borate's OH, and 6 (47%) off on average for the rest.", "smiles": "OO + [OH][GeH2][GeH3] >> O + [OH][GeH2][O][GeH3]", "free_energy_at_25_C_kJ_per_mol": {"ωB97M-V": -370.8, "PBE0-D3(BJ)": -354.2, "r²SCAN-D4": -364.3, "LC-ωPBE-D3(BJ)": -369.0, "CCSD(T)": -378.1, "ωB97M-V in C-PCM": -367.5}, "energy_without_thermal_terms_by_ωB97M-V_kJ_per_mol": -385.3}, "other_saddles_or_held_points": {"about": "These are the structures' own B3LYP-D4 energies, with no thermal terms, above the reactants' complex. None is on the paths above.", "list": [{"between": ["the reactants' complex", "an adduct"], "is_a_saddle": false, "energy_kJ_per_mol": 32.1, "changing_bonds_ang": ["Ge–N 3.50"]}]}, "starts_in_the_search": 8757, "series": ["Ge–GeH₃, with H or OH on the centre, in which what changes is the number of OH groups on the centre", "MH₂(OH)–M′H₃, in which what changes is the elements M and M′", "GeH₂(OH)–GeH₃ with each etchant"], "structures_ang": {"the separate cluster": ["O 1.021 1.671 0.957", "Ge -0.526 0.808 0.470", "Ge 0.019 -1.160 -0.861", "H 1.632 1.067 1.407", "H -1.287 0.465 1.771", "H -1.271 1.908 -0.305", "H 0.928 -2.103 -0.048", "H -1.270 -1.915 -1.242", "H 0.755 -0.741 -2.148"], "the reactants' complex": ["O 0.271 1.528 0.085", "Ge -1.122 1.034 1.183", "Ge -0.626 -1.132 2.183", "O 0.290 0.408 -2.339", "O 0.427 -1.003 -2.070", "N -2.055 -1.715 -1.480", "O 2.659 0.756 1.110", "O 0.173 4.043 -1.011", "O 2.315 -1.618 -0.186", "H 1.152 1.321 0.496", "H -2.323 1.040 0.222", "H -1.268 2.164 2.226", "H -1.800 -1.548 3.093", "H -0.426 -2.206 1.101", "H 0.653 -1.030 3.036", "H 0.295 0.816 -1.425", "H -0.542 -1.297 -1.848", "H -2.073 -2.542 -0.878", "H -2.520 -0.965 -0.962", "H -2.639 -1.924 -2.292", "H 2.572 0.601 2.063", "H 2.595 -0.144 0.697", "H 0.220 3.140 -0.615", "H 0.277 3.895 -1.963", "H 1.616 -1.388 -0.849", "H 1.877 -2.233 0.423"], "saddle 1": ["O -1.440 1.684 1.067", "Ge -1.048 -0.024 1.801", "Ge -0.277 -2.531 1.767", "O -1.959 0.072 -1.118", "O -1.263 -0.830 0.082", "N 1.221 -0.874 -1.263", "O -0.083 1.320 -2.645", "O 2.612 0.790 0.555", "O 0.747 2.595 -0.258", "H -2.005 1.543 0.286", "H 0.239 0.490 2.507", "H -2.264 -0.200 2.741", "H -1.323 -3.635 1.457", "H 0.130 -2.760 3.259", "H 0.991 -2.896 0.949", "H -2.618 -0.574 -1.424", "H 1.090 -0.290 -2.100", "H 1.595 -1.791 -1.519", "H 1.866 -0.381 -0.604", "H 0.294 -0.972 -0.786", "H -0.854 0.878 -2.210", "H -0.442 1.788 -3.414", "H 1.967 1.508 0.312", "H 2.336 0.509 1.442", "H 0.535 2.266 -1.159", "H -0.045 2.316 0.276"], "the products' complex": ["O 0.207 1.639 0.859", "Ge -0.598 1.802 -0.742", "Ge -2.431 -0.847 -0.407", "O 3.018 0.314 -1.759", "O -1.159 0.158 -1.241", "N -1.562 1.096 2.834", "O 1.189 -2.584 0.126", "O 0.843 -1.375 -2.317", "O 2.306 -0.106 0.859", "H -0.458 1.452 1.606", "H -1.831 2.706 -0.608", "H 0.481 2.205 -1.744", "H -1.781 -1.497 0.824", "H -2.848 -1.880 -1.462", "H -3.578 0.100 -0.014", "H 2.824 0.225 -0.790", "H -1.546 0.100 3.064", "H 1.626 -0.782 -2.245", "H -1.391 1.604 3.705", "H -2.521 1.314 2.549", "H 1.849 -3.291 0.065", "H 1.070 -2.261 -0.804", "H 2.751 1.219 -1.981", "H 0.094 -0.816 -1.993", "H 1.919 -0.998 0.709", "H 1.528 0.504 0.908"], "saddle 2": ["O 2.893 -0.737 -0.946", "Ge 1.175 -0.126 -0.398", "Ge -0.188 -0.743 -2.320", "O -0.870 0.967 1.865", "O -1.009 0.543 0.484", "N -1.756 2.637 -0.660", "O 4.802 -0.317 0.927", "O -1.354 -1.491 3.029", "O -2.456 -1.732 0.514", "H 3.149 -0.358 -1.801", "H 1.111 -0.981 0.873", "H 1.460 1.369 -0.162", "H -0.717 -2.184 -2.155", "H 0.670 -0.690 -3.602", "H -1.396 0.196 -2.502", "H -1.002 0.115 2.355", "H -1.388 1.575 -0.078", "H -2.598 2.475 -1.219", "H -1.962 3.383 0.010", "H -1.023 2.974 -1.290", "H 4.106 -0.447 0.229", "H 4.652 0.581 1.257", "H -1.753 -1.803 2.182", "H -0.535 -2.002 3.123", "H -1.967 -0.872 0.410", "H -2.041 -2.329 -0.127"], "intermediate 1": ["O -0.308 -1.787 1.962", "Ge 0.356 -0.048 1.285", "Ge -1.679 0.540 0.061", "O 2.464 2.051 0.978", "O 1.146 1.770 0.432", "N -0.464 -3.216 -0.331", "O 0.178 -1.406 -2.423", "O 1.714 0.821 -1.995", "O -0.356 3.906 1.070", "H -1.159 -1.691 2.418", "H 1.548 -0.766 0.630", "H 0.606 0.581 2.672", "H -1.413 1.371 -1.210", "H -2.619 1.369 0.969", "H -2.443 -0.737 -0.350", "H 2.267 2.339 1.887", "H -0.446 -2.711 0.613", "H -1.405 -3.581 -0.511", "H 0.196 -4.000 -0.323", "H -0.204 -2.545 -1.091", "H 0.718 -0.593 -2.246", "H -0.659 -1.072 -2.779", "H 1.502 1.234 -1.108", "H 1.520 1.509 -2.648", "H 0.185 3.108 0.819", "H -1.246 3.555 1.220"], "saddle 3": ["O -1.492 1.564 0.989", "Ge -1.003 -0.135 1.752", "Ge -0.463 -2.708 1.668", "O -1.922 0.081 -1.167", "O -1.264 -0.896 0.048", "N 1.248 -0.961 -1.271", "O -0.039 1.147 -2.768", "O 2.626 0.905 0.358", "O 0.618 2.581 -0.416", "H -1.986 2.105 1.623", "H 0.389 0.303 2.269", "H -2.123 -0.216 2.813", "H -1.642 -3.679 1.399", "H -0.012 -2.997 3.137", "H 0.717 -3.190 0.782", "H -2.038 0.859 -0.573", "H 1.101 -0.448 -2.152", "H 1.658 -1.881 -1.451", "H 1.872 -0.390 -0.655", "H 0.322 -1.057 -0.794", "H -0.798 0.739 -2.264", "H -0.426 1.531 -3.568", "H 1.926 1.575 0.135", "H 2.454 0.671 1.283", "H 0.433 2.211 -1.306", "H -0.157 2.286 0.129"]}, "run_times": ["search by a learned potential (OrbMol-v2) plus a model of solvation (26 atoms): 697 s on 32 vCPUs (AMD EPYC).", "convergence of saddles, with the descents to their ends, by B3LYP-D4 in C-PCM water, in PySCF, 6 runs (26 atoms): 61 to 879 s each on 8 vCPUs (AMD EPYC, Intel Xeon).", "relaxation of the lowest candidates by B3LYP-D4 in C-PCM water, in PySCF, 3 runs (26 atoms): 320 to 722 s each on 8 vCPUs (AMD EPYC).", "vibrations by B3LYP-D4 in C-PCM water, in PySCF, 7 runs (17 to 26 atoms): 131 to 1,315 s each on 16 vCPUs (AMD EPYC, Intel Xeon).", "search by a learned potential (OrbMol-v2) plus a model of solvation, 4 runs (3 to 10 atoms): 10 to 176 s each on 4 vCPUs (AMD EPYC).", "relaxation of the lowest candidates by B3LYP-D4 in C-PCM water, in PySCF, 5 runs (3 to 17 atoms): 17 to 186 s each on 4 vCPUs (AMD EPYC).", "vibrations by B3LYP-D4 in C-PCM water, in PySCF, 4 runs (3 to 10 atoms): 7 to 152 s each on 4 vCPUs (AMD EPYC).", "search by a learned potential (OrbMol-v2) plus a model of solvation (17 atoms): 508 s on 16 vCPUs (AMD EPYC).", "def2-TZVPD single points in PySCF, in four functionals in SMD water, and in ωB97M-V also in C-PCM and a vacuum, 11 runs (3 to 26 atoms): 18 to 1,085 s each on 4 vCPUs (AMD EPYC, Intel Xeon)."]}